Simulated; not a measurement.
{"formula": "Er2S3", "space_group": "P2_1/m", "property": "band gap", "method": {"name": "HSE06, without phonons or spin–orbit coupling", "program": "our DFT code", "known_error": "In our tests on six semiconductors with 4f electrons in the core, HSE06's gap was narrower than the measured one, mostly an edge of absorption, by 0.35 eV on average and by up to 0.6."}, "notes": ["Real 4f levels can lie within the gap, and absorb light below it.", "The remaining notes are on the crystal's structure and ground state.", "A real form can lie above another if it is made at high pressure or temperature. DFT can also misrank two forms, as r²SCAN puts rutile above anatase, and hcp Co above bcc.", "Er is calculated as trivalent, with its 4f electrons held in the core, so their moment and levels are left out. Its PAW file is pslibrary's, regenerated with an added f projector that was set by agreement with VASP."], "caution": "The crystal's structure or ground state is in some doubt; see the notes after the results.", "values": {"band_gap_eV": 2.3, "gap_type": "direct", "valence_top_at": "Γ", "conduction_bottom_at": "Γ", "least_direct_gap_eV": 2.3}, "measured": ["Measured: band gap 2.58 eV (monoclinic, single crystal)."], "structure": {"cell": {"a": 10.077, "b": 3.975, "c": 17.489, "beta": 98.64}, "sites": [["Er", "2e", 0.0131, 0.25, 0.1006], ["Er", "2e", 0.3112, 0.25, 0.4797], ["Er", "2e", 0.3124, 0.25, 0.7793], ["Er", "2e", 0.3758, 0.25, 0.0701], ["Er", "2e", 0.6699, 0.25, 0.7183], ["Er", "2e", 0.9515, 0.25, 0.3852], ["S", "2e", 0.1328, 0.25, 0.969], ["S", "2e", 0.1815, 0.25, 0.3187], ["S", "2e", 0.2309, 0.25, 0.6273], ["S", "2e", 0.4477, 0.25, 0.9247], ["S", "2e", 0.4928, 0.25, 0.2322], ["S", "2e", 0.5485, 0.25, 0.5759], ["S", "2e", 0.7898, 0.25, 0.8681], ["S", "2e", 0.8624, 0.25, 0.2174], ["S", "2e", 0.8844, 0.25, 0.5323]], "relaxed_in": "r²SCAN", "starting_structure": "a measured one from the Crystallography Open Database"}, "ground_state": {"method": "r²SCAN", "program": "our DFT code", "energy_above_hull_meV_per_atom": 11, "band_gap_eV": 1.81, "magnetic_order_without_4f_moments": "none"}, "notes_on_the_results": {"notes": ["The remaining notes are on the crystal's structure and ground state.", "The crystal lies 11 meV per atom above another structure of this formula, one built by analogy with a form of Tm₂S₃, in space group Ia-3."]}, "run_times": {"this_property": ["Our DFT code, HSE06 single point with band energies (30 atoms, 18 k-points, bands at 3 k-points): 3.7 min on 32 vCPUs (AMD EPYC)."]}}